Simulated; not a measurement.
{"formula": "SrGa2As2", "space_group": "P2/m", "property": "point defect", "of": {"defect": "Sr vacancy", "site": ["Sr", "1a", 0, 0, 0]}, "method": {"name": "HSE06 supercell at one k-point, with the atoms held where r²SCAN left them after a search in PBEsol, and corrected for its size", "program": "VASP 6.6.1, with our DFT code for the band gap and the permittivities, and pydefect 0.10.1 for the correction"}, "notes": ["Charges from +2 to −2 were calculated, in a supercell of 60 atoms whose images lie 9.6 Å apart. There, at one mean-value k-point, away from Γ, VASP relaxed twelve defect structures with PBEsol, and then, with r²SCAN, the best at each charge that the defect held. A relaxation stops, often at its first step in the second functional, once it is predicted to gain under 4 meV more in the first or 8 meV in the second, and that gain is counted. One that runs out of steps may have up to 50 meV left. The size correction (after Kumagai and Oba) uses a static permittivity of 16.7 to 18.6 by axis. Of three sites it is on the one that is lowest at a charge of 0, by 0.14 and 0.15 eV in PBEsol. Its other charges were started only there, and on another site its levels may differ."], "caution": "Some of these results are doubtful; see the notes after them.", "structure": {"cell": {"a": 9.621, "b": 4.056, "c": 12.559, "beta": 95.84}, "sites": [["Sr", "1a", 0, 0, 0], ["Sr", "1g", 0.5, 0, 0.5], ["Sr", "2n", 0.2011, 0.5, 0.2758], ["Ga", "2m", 0.1077, 0, 0.5633], ["Ga", "2m", 0.4, 0, 0.0533], ["Ga", "2n", 0.196, 0.5, 0.8238], ["Ga", "2n", 0.3932, 0.5, 0.7198], ["As", "2m", 0.0522, 0, 0.7576], ["As", "2m", 0.4504, 0, 0.2536], ["As", "2n", 0.244, 0.5, 0.0236], ["As", "2n", 0.2594, 0.5, 0.5343]], "relaxed_in": "r²SCAN", "starting_structure": "a calculated one from the Materials Project"}, "values": {"host_band_gap_eV": 0.83, "stable_charges": null, "transition_levels": [{"charges": "0/-1", "above_valence_band_eV": null, "below_conduction_band_eV": null}, {"charges": "-1/-2", "above_valence_band_eV": null, "below_conduction_band_eV": null}]}, "ground_state": {"method": "r²SCAN", "program": "our DFT code", "energy_above_hull_meV_per_atom": 0, "magnetic_order": "none"}, "notes_on_the_results": {"notes": ["VASP then ran HSE06 on two of the defect's structures and on the perfect cell, with the atoms held. Those are the states that were stable in r²SCAN or might become so, and the hybrid hasn't tested any other charge. The valence-band top is the perfect cell's highest level, moved by r²SCAN's step from its k-point to the true top, and the gap of 0.8 eV is HSE06's by our DFT code.", "As the Fermi level rises through the gap, the defect's charge seems to go from 0 to −1, then −2. (0/−1) isn't settled: at a charge of 0, a further hole may well be held like the one before it, but this method can't show by how much. (−1/−2) isn't settled: at a charge of −1, its hole might trap itself in so polar a crystal, and no distortion that would trap it was calculated. It isn't known whether the defect can turn positive.", "Counting from the valence-band top, the study from r²SCAN's energies, in the same gap, has (0/−1) not settled; (−1/−2) not settled. Not all of that study's levels are settled.", "At a charge of −2, its 6 nearest As (at first 3.09 to 3.14 Å away) move about 0.05 Å inwards, and its 4 nearest Ga (at first 3.66 Å away) move about 0.05 Å inwards.", "The study in r²SCAN has these doubts, which the hybrid hasn't tested. Two or more of the vacancy's holes can bond the anions around it in many ways, and the search began from few of those. In our tests on cations' vacancies a wider one lowered some states by over 1 eV, and changed the stable charges of 25 of 38, mostly by adding a positive one low in the gap. So at the charges that hold that many holes the energy may be too high, and a stable charge or a level may be missing or wrong.", "The remaining notes are on the crystal's structure and ground state.", "At its size, the gap in r²SCAN is typically 20 to 40% too narrow, by our tests, and can be under half the real one."], "on_the_method": {"known_error": "This sort of defect wasn't checked systematically, but donors' levels deeper than 0.1 eV were 0.3 eV from measured ones on average, and anion vacancies' 0.5 eV."}}, "run_times": {"this_property": ["Our DFT code, r²SCAN single point (20 atoms, 24 k-points): 19 s on 4 vCPUs (Intel Xeon 6975P-C).", "Our DFT code, HSE06 single point with band energies (20 atoms, 36 k-points, bands at 2 k-points): 31 min on 32 vCPUs (AMD EPYC).", "Our DFT code, r²SCAN single point with band energies (20 atoms, 48 k-points, bands at 4 k-points): 12 s on 16 vCPUs (AMD EPYC).", "Our DFT code, r²SCAN DFPT Γ-point phonons, permittivity and Born charges with their ground state (20 atoms, 84 k-points, further k-points of its own for the field's response): 9.8 min on 16 vCPUs (AMD EPYC).", "pydefect, finite-size charge corrections, 11 runs: 2 s each on 4 vCPUs, summing to 22 s.", "Its runs, timed or not, include those on the perfect crystal, and the semilocal search for the defect's structures."]}}